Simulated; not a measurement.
{"material": "amorphous Si₇₂Ca₂₈ oxide", "nominal_atomic_percent": {"Ca": 10.29, "O": 63.24, "Si": 26.47}, "how_its_cells_were_made": "The learned potential PET-MAD-S 1.6 cooled 6 melts of about 98 atoms (starting temperature 4000 to 4400 K) at 87 to 96 K/ps, with its pressure corrected to DFT's, to 45% of their starting temperature, and then to 300 K in a few ps. VASP, in r²SCAN+rVV10 without spin, then relaxed each glass's atoms and volume at 0 K. Springs kept the hot anions from pairing. So fast a quench leaves more disorder than a real glass has, and the composition may really crystallise or unmix.", "cell": "Number 2 of 6. One cell's values scatter about the glass's.", "atoms_in_the_cell": {"Ca": 10, "O": 62, "Si": 26}, "structure": {"method": "A learned potential's quench, last relaxed in r²SCAN+rVV10 by our DFT code.", "cubic_cell_side_angstrom": 11.213, "positions_angstrom": {"Ca": [[7.93, 0.51, 6.46], [2.71, 1.87, 5.3], [10.77, 0.7, 2.95], [4.32, 10.34, 6.55], [1.3, 8.31, 0.41], [7.46, 6.33, 1.78], [9.38, 8.08, 5.67], [10.33, 3.2, 6.56], [7.68, 1.26, 1.06], [5.82, 9.53, 1.42]], "O": [[7.94, 8.55, 1.08], [9.6, 1.48, 5.03], [8.68, 3.89, 4.7], [4.39, 7.24, 8.85], [8.81, 7.54, 8.54], [5.38, 7.12, 1.65], [10.54, 8.64, 1.57], [2.55, 10.82, 5.12], [6.49, 7.86, 7.26], [4.24, 7.24, 6.24], [7.02, 9.3, 9.36], [1.98, 1.35, 3.0], [2.86, 8.36, 4.41], [10.6, 5.45, 5.3], [6.23, 0.39, 8.29], [5.74, 5.41, 7.5], [7.06, 1.94, 4.45], [9.94, 5.26, 2.76], [4.25, 9.88, 8.71], [1.85, 6.24, 5.79], [11.07, 6.88, 9.97], [2.14, 8.69, 6.87], [2.58, 4.71, 8.99], [4.03, 1.31, 7.06], [1.25, 3.54, 5.6], [0.08, 4.71, 7.84], [8.29, 0.31, 9.83], [3.59, 10.4, 2.72], [0.44, 4.22, 10.37], [9.39, 10.91, 1.25], [5.99, 2.9, 7.96], [7.23, 4.18, 0.8], [9.33, 5.31, 11.08], [0.19, 7.32, 3.49], [1.27, 5.04, 3.48], [11.08, 8.71, 8.12], [8.9, 2.69, 10.53], [5.05, 4.49, 9.87], [10.78, 0.95, 9.83], [4.44, 1.7, 9.71], [3.41, 5.94, 0.04], [10.01, 9.52, 4.14], [2.08, 0.89, 10.52], [9.16, 1.9, 7.91], [8.34, 6.57, 4.34], [1.26, 2.42, 8.49], [6.02, 10.97, 5.28], [2.66, 7.58, 1.85], [6.52, 0.09, 2.63], [4.08, 8.5, 11.13], [3.07, 3.33, 11.16], [2.12, 8.64, 9.48], [1.32, 10.92, 8.25], [8.38, 9.6, 7.01], [7.56, 4.57, 9.3], [0.45, 6.04, 1.04], [9.07, 2.2, 2.59], [4.52, 1.44, 3.72], [6.13, 11.09, 11.07], [3.96, 1.18, 1.1], [1.1, 9.8, 3.01], [9.88, 9.13, 10.45]], "Si": [[1.01, 5.02, 5.11], [9.31, 5.32, 4.28], [3.82, 8.63, 9.53], [7.66, 8.64, 8.05], [2.52, 9.85, 3.85], [10.15, 8.04, 9.29], [9.27, 9.39, 0.78], [8.19, 4.15, 10.76], [9.3, 1.51, 9.44], [0.23, 5.92, 2.63], [6.8, 10.88, 9.68], [1.07, 0.99, 9.25], [2.72, 7.58, 5.81], [3.93, 7.16, 1.01], [8.6, 2.36, 4.09], [5.06, 1.58, 8.23], [1.08, 4.05, 8.84], [3.44, 0.86, 2.59], [1.38, 9.29, 8.16], [3.4, 1.77, 10.93], [3.53, 4.64, 10.32], [5.2, 6.91, 7.49], [6.02, 0.72, 4.0], [10.99, 8.83, 3.13], [10.9, 5.53, 10.88], [6.1, 4.34, 8.66]]}}, "density": {"method": "The volume that VASP's r²SCAN+rVV10 gave after the learned potential's quench.", "known_error": "It was 4% from the measured density (root mean square) in 45 oxide glasses and dense films.", "g_per_cm3": 2.5}, "thermal_conductivity": {"method": "Calculated by the harmonic theory of Allen and Feldman, in r²SCAN+rVV10 without spin, by our plane-wave PAW DFT code. That relaxed the cell's atoms again at its volume, to 0.003 eV/Å, and found its force constants by perturbation theory, at 500 eV and Γ. They were interpolated to 4×4×4 wavevectors, with the long-ranged forces of the Born charges. A mode's diffusivity sums its couplings to the others by the heat flux, and we gave that sum's delta function a Gaussian's standard deviation of 1.4 meV, which is four spacings of the lower half of the modes. The modes have Bose–Einstein statistics, and the structure is frozen at every temperature. Anharmonicity, the long free paths of sound waves, any electrons' heat and a film's interfaces are left out.", "known_error": "It usually reads low, and it failed its check on films. For about 55 bulk oxide glasses at room temperature, it gave a median 0.8 of the measured value, and 0.65 to 1.1 for eight in ten. About a quarter of those were measured as diffusivities, which we multiplied by our own heat capacities. For 19 oxide and nitride films the median was 0.8 too, but that range was 0.5 to 1.6, and it predicted the changes between one laboratory's films no better than assuming none. In–Zn and In–Ga–Zn oxides read 0.45 to 0.75, and no oxide of Hf or Zr could be checked. Other temperatures are nearly unchecked, and the cold values can be much lower still, as Si₃N₄'s was at 100 K.", "at_300_k_w_per_m_k": 0.817, "along_x_y_and_z_at_300_k_w_per_m_k": [0.851, 0.854, 0.746], "by_temperature_w_per_m_k": {"100 K": 0.43, "150 K": 0.585, "200 K": 0.689, "250 K": 0.763, "300 K": 0.817, "400 K": 0.891, "500 K": 0.937, "600 K": 0.967}}, "dielectric_response": {"method": "Perturbation theory in r²SCAN+rVV10 by our DFT code, on a shifted 2×2×2 mesh, with the ions' part from the harmonic modes at Γ. One soft mode can dominate that part in a cell.", "known_error": "These weren't themselves checked against measurements. In 356 oxide cells both constants were a median 2% above those of a method in VASP, whose static constant erred by about 25% against measured oxides. That one was 1.6 to 1.8 times too high for five of nine films with much La or Zr, and only 0.4 to 0.6 of the four highest measured constants, those of Nb₂O₅, SrTa₂O₆, LaLuO₃ and a bismuth borate.", "electronic_dielectric_constant": 2.4, "static_dielectric_constant": 6.19, "mean_born_charges_e": {"Ca": 2.31, "O": -1.68, "Si": 3.13}}, "run_times": ["r²SCAN+rVV10 relaxation, perturbation theory with a field and Allen–Feldman sums in our DFT code (98 atoms): 445 s on 16 vCPUs (AMD EPYC)."]}